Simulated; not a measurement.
{"formula": "Ag2PuO4", "space_group": "Cmmm", "property": "magnetic ground state among collinear orders", "method": {"name": "r²SCAN+U (U = 1 eV on Pu)", "program": "dft", "known_error": "Our tests don't give its error for the magnetic order of a compound of Np or Pu, and it can choose the wrong order, or give one to a crystal that really has none."}, "notes": ["The moments are spins alone, and a site's is that within a sphere whose radius is about 0.4 of its atom's shortest bond.", "A label such as O1 counts that element's sites, in the structure's order.", "The values with spin–orbit coupling rest on a further run, with no atom moved and the spins started along c. All the others leave it out. A small change in an actinide's spin doesn't show that the coupling matters little.", "The moments on plutonium are the spins alone, without the orbital moment, which opposes the spin and is usually as large or larger. The real moments on plutonium, and their order, may be quite different, or they may vanish."], "caution": "Some of these results are doubtful; see the notes after them.", "structure": {"cell": {"a": 6.527, "b": 10.884, "c": 3.635}, "sites": [["Ag", "4e", 0.25, 0.25, 0], ["Pu", "2c", 0.5, 0, 0.5], ["O", "4h", 0.231, 0, 0.5], ["O", "4i", 0, 0.3689, 0]], "relaxed_in": "r²SCAN+U (U = 1 eV on Pu)", "starting_structure": "a calculated one from the Alexandria database"}, "values": {"magnetic_order": "ferromagnetic", "kind_of_order_is_decided_in_this_method": false, "net_moment_μB_per_formula_unit": 2.0, "magnetisation_T": 0.18, "site_moments_μB": {"Pu": 1.67, "O1": -0.1}, "with_spin_orbit": {"sizes_of_spin_moments_μB": {"Pu": 1.52}, "net_spin_moment_μB_per_formula_unit": 1.85}, "without_it_on_the_same_k_points": {"sizes_of_spin_moments_μB": {"Pu": 1.67}, "net_spin_moment_μB_per_formula_unit": 2.0}, "list_of_orders": [{"order": "spins opposed in none of the Pu–Pu pairs at 3.63 Å, all at 6.31 Å and none at 6.38 Å", "energy_meV_per_magnetic_atom": -0.2}, {"order": "spins opposed in none of the Pu–Pu pairs at 3.63 Å, all at 6.31 Å and half at 6.38 Å", "energy_meV_per_magnetic_atom": -0.1}, {"order": "spins opposed in none of the Pu–Pu pairs at 3.63 Å, half at 6.31 Å and none at 6.38 Å", "energy_meV_per_magnetic_atom": -0.1}, {"order": "spins opposed in none of the Pu–Pu pairs at 3.63 Å, half at 6.31 Å and half at 6.38 Å", "energy_meV_per_magnetic_atom": -0.1}, {"order": "parallel spins", "energy_meV_per_magnetic_atom": 0}, {"order": "spins opposed in all of the Pu–Pu pairs at 3.63 Å, none at 6.31 Å and all at 6.38 Å", "energy_meV_per_magnetic_atom": 8.7}]}, "ground_state": {"method": "r²SCAN+U", "program": "dft", "energy_above_hull_meV_per_atom": 134}, "notes_on_the_results": {"notes": ["By their coarse meshes of k-points, the list's energies can be several meV off.", "The magnetic order is undecided, since the lowest states are too close to rank with confidence. One of them has opposed spins and no net moment, and the values are for another.", "No state is clearly lower than this one, of those found from 18 collinear starts. The list's distances and energies, per Pu, are from rougher runs with fewer k-points, on the structure relaxed from parallel spins. With the full k-points, and relaxed only where that promised a gain, the best other state lies 0.1 meV per Pu lower. That is so slight that parallel spins are shown by convention. In the rougher runs, an opposed order at −0.2 meV per Pu has a gap in r²SCAN+U that is 0.06 eV wider than parallel spins'. The list leaves out further states, from −0.1 up.", "An order of the f orbitals strains the crystal by up to 0.6% and shifts atoms by up to 0.09 Å, which is averaged out in the structure that is given.", "The electrons with a U may settle in several states, and this is the lowest that a search found in this cell. The orbitals with a U have less symmetry than the starting structure, and the atoms were free to follow."]}}